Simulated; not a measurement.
{"formula": "Y3Si2", "space_group": "P4/mbm", "property": "magnetic moments under pressure", "method": {"name": "r²SCAN, from cells of slightly less and more volume with the shape and atoms relaxed, at 0 K", "program": "dft", "known_error": "In our tests of r²SCAN on three strongly magnetic metals, the net moment's fall with pressure was within 12% of the measured one in two of them, but three times too small in YFe₂, and in 29 crystals whose d ln m/d ln V was 1 or more, another meta-GGA found no magnetic order in half, and typically differed by a factor of two in the rest."}, "caution": "The crystal's structure or ground state is in some doubt; see the notes after the results.", "structure": {"cell": {"a": 7.503, "c": 4.238}, "sites": [["Y", "2a", 0, 0, 0], ["Y", "4h", 0.1752, 0.6752, 0.5], ["Si", "4g", 0.3836, 0.8836, 0]], "relaxed_in": "r²SCAN", "starting_structure": "a calculated one from the Alexandria database"}, "values": {"log_moment_slope_with_log_volume": 0.68, "hydrostatic_bulk_modulus_GPa": 78.8}, "ground_state": {"method": "r²SCAN", "program": "dft", "energy_above_hull_meV_per_atom": 29, "magnetic_order": "ferromagnetic", "kind_of_order_is_decided_in_this_method": false}, "notes_on_the_results": {"notes": ["With 2% less and more volume (steps of 0.02 in ln V), and the shape and atoms relaxed, in the same magnetic order, the pressure changes by +1.64 and −1.51 GPa, which is a bulk modulus of 78.8 GPa. Each 1% of volume changes a by 0.30% and c by 0.40%.", "The integral of the spin density's size, which is 0.15 μB per atom, changes by −1.34% when squeezed and by +1.39% when stretched, so d ln m/d ln V is 0.68. The net moment changes by −0.009 and +0.009 μB per formula unit.", "The remaining notes are on the crystal's structure and ground state.", "The magnetic order is undecided, since a rougher run with opposed spins, which are slight within the atomic spheres, ended near or below parallel spins and wasn't followed up. DFT often gives a metal weak moments that the real one lacks, so this one's may not be real."]}, "run_times": {"this_property": ["r²SCAN relaxation in a fixed cell, 5 runs (10 atoms, 384 k-points, spin-polarised): from 14 s (1 step) to 30 s (3 steps) on 16 vCPUs (AMD EPYC), summing to 1.8 min."]}}